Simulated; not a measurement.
{"what": "The passage of one V atom through monolayer 1H-MoS₂ with O in place of one S of the upper face.", "series": ["Metals through monolayer 1H-MoS₂ with O in place of one S of the upper face (the metal changes)", "V through openings in monolayer 1H-MoS₂ (the opening changes)", "V through sheets with O in place of one chalcogen of the upper face (the sheet changes)"], "method": "Plane-wave PAW DFT in our DFT code, with a smooth cutoff about 540 eV, Gaussian smearing of 0.01 eV, a dipole correction and a search for lower electronic states at each minimum and top. Structures, and every value that names no other method, are from r²SCAN+rVV10 on Γ alone, at its own lattice constant. The values of HSE06+rVV10, rev-vdW-DF2, RPBE are single points at those structures, and not their own minima or saddles. HSE06's rVV10 has our DFT code's own fitted damping. RPBE has no dispersion. Each value under energies includes the change that r²SCAN+rVV10 gave on a Γ-centred 3×3 k-mesh. The periodic cell is neutral, with one guest, and the sheet free-standing, with no substrate, metal film or field. Energies are static, with no zero-point or thermal terms, and with collinear spin and no spin–orbit coupling.", "search": "The learned potential PET-MAD-S 1.6 proposed the structures: it dropped the atom on up to ten spots of each face (or of one, where they're alike) and put it at 16 random places in the sheet, all within 2.4 Å of the defect's middle, and relaxed 14 ways through, of which 3 had their minima relaxed in DFT. The minima and tops given here were then relaxed in r²SCAN+rVV10, with every atom free and the cell fixed, the tops by a climbing elastic band. The atom was also dropped into the widest channel in r²SCAN+rVV10 itself. The path is the lowest over all those hops, which may be joined through copies by symmetry. Hops that looked far lower than the highest weren't climbed. No path was tried on which the atom stays behind in place of one of the sheet's, so a lower route may exist. The landings and the path were chosen on the coarser k-mesh. In choosing the deepest minimum, one more within 0.15 eV of the lowest was also compared on the finer one.", "lab_check": "The barriers are unchecked, as we found no measured one for a metal's passage through a known opening. Against related measurements, mostly on supported sheets or bulk crystals, r²SCAN+rVV10 missed two of our marks. Taking a top under the free atom's energy plus 0.3 eV as passable, it gave 4 of 5 reported outcomes (3 of them inferred with DFT's help), but not the only one that was blocked, Au at bilayer silica. For K on graphene it gave a binding 46% (0.46 eV) stronger, and a height just over 7% lower, than those on graphite, against marks of 25% and 7%. It met our marks on 6 bond lengths in graphene's holes (1.2% off on average; 4 are EXAFS fits of N-doped carbon powders) and on adatoms' sites and magnetism (5 of 6 right, but not Co's site).", "known_errors": "The search can miss a lower path or minimum. A second one, with other random starts and twice the effort, moved 5 of 58 random cases' barriers by over 0.1 eV: one down by 0.4 eV (53%), and four up by 8 to 14%. Another learned potential led DFT to a barrier over 0.1 eV lower in 2 of 27 (by 4 to 5%), and to such a deeper minimum in 1 of 28 (by 7% of its binding). Cells about twice as large moved 10 barriers by 0.05 eV on average (1.5% of their mean, but 45% of the smallest), and their binding energies by up to 7%, though the cases that depend most on the k-mesh weren't among them. In 4 cases VASP, on the same structures, differed by up to 0.02 eV in the barrier (at most 8%) and up to 0.13 eV in the binding energy (29% of that one).", "definitions": "A minimum counts if the guest has pulled none of the sheet's atoms from its place and lies within 3.2 Å of the defect's axis, or else only where no other was found. A landing is the lowest such one that an atom dropped from that side relaxed into, which can lie within the sheet, or at which the proposed paths stopped at over 2.1 Å from the middle on that side, if the way from there has the same top. A barrier is the path's top over that landing, so it leaves out the energy to get away again afterwards. The binding energy is the free atom's and the empty sheet's, less that of the deepest minimum that counts, which needn't lie on the path. A height is over the sheet's middle plane, as that lies about the atom. The solid metal is bcc V.", "empty_sheet": {"cell": "Mo27S53O1", "unstrained_lattice_constant_A": 3.172, "faces_are_alike": false, "widest_straight_channel_radius_to_the_nuclei_A": 1.78, "cell_moment_muB": {"r²SCAN+rVV10": 0.0, "HSE06+rVV10": 0.0, "rev-vdW-DF2": 0.0, "RPBE": 0.0}, "highest_filled_and_lowest_empty_level_from_the_upper_vacuum_eV": {"r²SCAN+rVV10": [-6.13, -4.46], "HSE06+rVV10": [-6.46, -4.34]}, "about": "This is the lowest form that was found from starts near the plain cut. One whose atoms have hopped to other sites could be lower.", "largest_move_as_the_opening_relaxed_A": 0.18}, "free_atom_moment_muB": {"r²SCAN+rVV10": 5.0, "HSE06+rVV10": 5.0, "rev-vdW-DF2": 5.0, "RPBE": 5.0}, "outcome": "In r²SCAN+rVV10 the cell's moment is 3 μB at the upper landing and 1 at the top, so the barrier assumes that the spin changes freely on the way.", "energies": {"barrier_from_above_eV": {"r²SCAN+rVV10": 2.48, "HSE06+rVV10": 2.67, "rev-vdW-DF2": 2.17, "RPBE": 2.45}, "barrier_from_below_eV": {"r²SCAN+rVV10": 2.27, "HSE06+rVV10": 2.19, "rev-vdW-DF2": 1.91, "RPBE": 2.34}, "binding_energy_eV": {"r²SCAN+rVV10": 2.66, "HSE06+rVV10": 2.5, "rev-vdW-DF2": 2.91, "RPBE": 2.15}, "top_over_the_free_atom_eV": {"r²SCAN+rVV10": -0.18, "HSE06+rVV10": 0.17, "rev-vdW-DF2": -0.75, "RPBE": 0.31}, "deepest_minimum_over_the_solid_metal_eV": {"r²SCAN+rVV10": 2.25}, "top_over_the_solid_metal_eV": {"r²SCAN+rVV10": 4.73}, "deepest_minimum_over_an_adatom_on_the_perfect_sheet_eV": {"r²SCAN+rVV10": -0.22, "HSE06+rVV10": -0.49, "rev-vdW-DF2": -0.26, "RPBE": -0.13}, "top_over_an_adatom_on_the_perfect_sheet_eV": {"r²SCAN+rVV10": 2.26, "HSE06+rVV10": 2.18, "rev-vdW-DF2": 1.91, "RPBE": 2.33}}, "agreement": {"barrier_from_above": "The 4 functionals span 0.50 eV (20% of r²SCAN+rVV10's value), and agree on the sign.", "binding_energy": "The 4 functionals span 0.76 eV (29% of r²SCAN+rVV10's value), and agree on the sign.", "top_over_the_free_atom": "The 4 functionals span 1.06 eV (589% of r²SCAN+rVV10's value), and differ in sign."}, "rates": {"about": "log₁₀ of the passages a second of an atom at the upper landing, by Arrhenius's law with an assumed, and not calculated, attempt frequency of 10¹³ per second. It leaves out getting away on the far side, and the atom's leaving by easier ways.", "at_100_C": {"r²SCAN+rVV10": -20.5, "HSE06+rVV10": -23.1, "rev-vdW-DF2": -16.3, "RPBE": -20.1, "spread_in_decades": 6.8}, "at_400_C": {"r²SCAN+rVV10": -5.6, "HSE06+rVV10": -7.0, "rev-vdW-DF2": -3.2, "RPBE": -5.3, "spread_in_decades": 3.7}}, "landing_from_above": {"height_A": 2.16, "nearest_neighbours_A": {"O": [1.79], "S": [2.39, 2.39], "Mo": [2.54]}, "guest_hirshfeld_moment_muB": 2.33, "guest_bader_charge_e": 1.25, "sheet_bonds_opened": ["Mo–O from 2.06 to 3.00 Å"], "largest_move_of_a_sheet_atom_A": 0.65, "cell_moment_muB": {"r²SCAN+rVV10": 3.0, "HSE06+rVV10": 3.0, "rev-vdW-DF2": 3.0, "RPBE": 3.0}, "highest_filled_and_lowest_empty_level_from_the_upper_vacuum_eV": {"r²SCAN+rVV10": [-4.68, -4.27], "HSE06+rVV10": [-5.09, -4.13]}}, "landing_from_below": {"height_A": -2.85, "nearest_neighbours_A": {"S": [2.29, 2.29, 2.29], "Mo": [2.84]}, "guest_hirshfeld_moment_muB": 3.12, "guest_bader_charge_e": 1.06, "largest_move_of_a_sheet_atom_A": 0.15, "cell_moment_muB": {"r²SCAN+rVV10": 5.0, "HSE06+rVV10": 5.0, "rev-vdW-DF2": 5.0, "RPBE": 5.0}, "highest_filled_and_lowest_empty_level_from_the_upper_vacuum_eV": {"r²SCAN+rVV10": [-5.09, -4.48], "HSE06+rVV10": [-5.22, -4.36]}}, "top_of_the_path": {"height_A": -0.23, "nearest_neighbours_A": {"O": [2.15], "S": [2.29, 2.33, 2.37, 2.46, 2.52], "Mo": [2.35, 2.35, 2.35]}, "guest_hirshfeld_moment_muB": 0.08, "guest_bader_charge_e": 1.27, "sheet_bonds_opened": ["Mo–S from 2.41 to 2.94 Å", "Mo–S from 2.40 to 3.60 Å"], "largest_move_of_a_sheet_atom_A": 0.97, "cell_moment_muB": {"r²SCAN+rVV10": 1.0, "HSE06+rVV10": 1.0, "rev-vdW-DF2": 1.0, "RPBE": 1.0}, "highest_filled_and_lowest_empty_level_from_the_upper_vacuum_eV": {"r²SCAN+rVV10": [-5.65, -5.13], "HSE06+rVV10": [-6.02, -4.97]}, "energy_of_bending_the_sheet_alone_eV": 6.78}, "path": {"about": "From above to below, in r²SCAN+rVV10, without the finer mesh. Energies count from the landing from above, and the images' include the smearing's entropy.", "steps": [{"minimum_eV": 0.0, "height_A": 2.16, "nearest_neighbours_A": {"O": [1.79], "S": [2.39, 2.39], "Mo": [2.54]}}, {"hop": "climbed", "top_eV": 2.4, "images_height_A": [2.16, 2.27, 2.02, 1.43, 0.88, 0.42, 0.03], "images_eV": [0.0, 0.02, 0.27, 0.93, 1.74, 2.4, 1.97], "images_cell_moment_muB": [3.0, 3.0, 3.0, 1.0, 1.0, 1.0, 1.0]}, {"minimum_eV": 1.97, "height_A": 0.03, "nearest_neighbours_A": {"O": [2.0], "Mo": [2.28, 2.28, 2.33], "S": [2.35, 2.36, 2.42, 2.42, 2.42]}}, {"hop": "climbed", "top_eV": 2.43, "images_height_A": [0.03, -0.11, -0.23, -0.39, -0.68, -0.67], "images_eV": [1.97, 2.15, 2.43, 2.23, 2.04, 1.76], "images_cell_moment_muB": [1.0, 1.0, 1.0, 1.0, 1.0, 1.0]}, {"minimum_eV": 1.76, "height_A": -0.67, "nearest_neighbours_A": {"O": [2.1], "S": [2.22, 2.27, 2.39, 2.52], "Mo": [2.28, 2.68, 2.78, 3.02]}}, {"hop": "climbed", "top_eV": 1.98, "images_height_A": [-0.67, -0.58, -0.79, -0.82, -1.09], "images_eV": [1.76, 1.98, 1.09, 1.08, 1.66], "images_cell_moment_muB": [1.0, 1.0, 1.0, 1.0, 1.0], "its_dips_relaxed": [{"minimum_eV": 1.07, "height_A": -0.8, "nearest_neighbours_A": {"Mo": [2.23, 3.15, 3.19, 3.26], "S": [2.23, 2.27, 2.3, 2.42]}}]}, {"minimum_eV": 1.66, "height_A": -1.09, "nearest_neighbours_A": {"S": [2.17, 2.28, 2.29, 2.35], "Mo": [2.32, 2.91, 2.98]}}, {"hop": "climbed", "top_eV": 1.93, "images_height_A": [-1.09, -1.05, -1.26, -1.66, -1.8, -2.5, -2.85], "images_eV": [1.66, 1.85, 1.93, 1.2, 1.11, 1.0, 0.23], "images_cell_moment_muB": [1.0, 1.0, 1.0, 1.0, 1.0, 3.0, 5.0]}, {"minimum_eV": 0.23, "height_A": -2.85, "nearest_neighbours_A": {"S": [2.29, 2.29, 2.29], "Mo": [2.84]}}], "crosses_this_far_from_the_axis_A": 1.7, "higher_paths_tops_eV": [2.75, 3.15]}, "structures": {"about": "Cartesian positions in Å, from r²SCAN+rVV10, of the guest and of 24 of the sheet's atoms about its way.", "cell": [[14.276, 8.242, 0.0], [-14.276, 8.242, 0.0], [0.0, 0.0, 17.0]], "empty": ["Mo 3.16 -1.82 -0.02", "Mo 1.52 0.88 -0.08", "S 3.10 0.01 1.53", "S 3.17 0.01 -1.58", "Mo -1.52 0.88 -0.08", "O 0.00 0.00 1.00", "S 0.00 0.00 -1.73", "S -1.55 2.68 1.53", "S -1.60 2.74 -1.58", "Mo 0.00 3.64 -0.02", "S 1.55 2.68 1.53", "S 1.60 2.74 -1.58", "Mo -1.57 -4.56 0.00", "Mo -3.16 -1.82 -0.02", "S -1.54 -2.68 1.53", "S -1.57 -2.75 -1.58", "Mo 1.57 -4.56 0.00", "Mo 0.00 -1.75 -0.08", "S 1.54 -2.68 1.53", "S 1.57 -2.75 -1.58", "S -4.73 -2.73 1.56", "Mo -4.74 0.92 0.00", "S -3.10 0.01 1.53", "S -3.17 0.01 -1.58"], "landing_from_above": ["V 0.00 -1.11 2.18", "Mo 3.18 -1.83 0.00", "Mo 1.54 0.95 0.04", "S 3.12 0.00 1.58", "S 3.14 0.03 -1.52", "Mo -1.54 0.95 0.04", "O 0.00 0.50 1.41", "S 0.00 -0.06 -1.50", "S -1.59 2.79 1.56", "S -1.59 2.73 -1.55", "Mo 0.00 3.68 -0.01", "S 1.59 2.79 1.56", "S 1.59 2.73 -1.55", "Mo -1.63 -4.61 -0.05", "Mo -3.18 -1.83 0.00", "S -1.60 -2.77 1.55", "S -1.69 -2.80 -1.64", "Mo 1.63 -4.61 -0.05", "Mo 0.00 -2.05 -0.18", "S 1.60 -2.77 1.55", "S 1.69 -2.80 -1.64", "S -4.76 -2.76 1.56", "Mo -4.74 0.92 0.03", "S -3.12 0.00 1.58", "S -3.14 0.03 -1.52"], "landing_from_below": ["V 0.00 -1.90 -2.97", "Mo 3.18 -1.81 -0.04", "Mo 1.53 0.89 -0.09", "S 3.10 0.00 1.52", "S 3.19 0.03 -1.59", "Mo -1.53 0.89 -0.09", "O 0.00 -0.01 0.94", "S 0.00 0.10 -1.85", "S -1.55 2.67 1.53", "S -1.61 2.76 -1.58", "Mo 0.00 3.64 -0.02", "S 1.55 2.67 1.53", "S 1.61 2.76 -1.58", "Mo -1.57 -4.59 -0.01", "Mo -3.18 -1.81 -0.04", "S -1.53 -2.67 1.47", "S -1.66 -2.80 -1.67", "Mo 1.57 -4.59 -0.01", "Mo 0.00 -1.75 -0.13", "S 1.53 -2.67 1.47", "S 1.66 -2.80 -1.67", "S -4.73 -2.73 1.56", "Mo -4.75 0.92 0.01", "S -3.10 0.00 1.52", "S -3.19 0.03 -1.59"], "top_of_the_path": ["V -1.37 -1.07 -0.30", "Mo 3.37 -1.97 0.11", "Mo 1.49 1.02 -0.10", "S 2.99 -0.04 1.56", "S 3.17 -0.08 -1.50", "Mo -1.54 1.28 -0.22", "O -0.13 0.18 0.92", "S -0.01 0.10 -1.80", "S -1.57 2.86 1.50", "S -1.61 3.00 -1.78", "Mo 0.00 3.76 -0.10", "S 1.51 2.77 1.51", "S 1.61 2.81 -1.65", "Mo -1.60 -4.59 -0.01", "Mo -3.49 -2.07 -0.09", "S -1.53 -2.65 1.45", "S -1.82 -2.83 -1.69", "Mo 1.63 -4.61 0.12", "Mo 0.78 -1.59 0.48", "S 1.90 -2.98 1.92", "S 1.64 -2.72 -1.34", "S -4.91 -2.83 1.62", "Mo -4.74 0.90 -0.08", "S -3.02 -0.05 1.32", "S -3.15 -0.05 -1.65"]}, "run_times": ["relaxation with r²SCAN+rVV10 in our DFT code (3 atoms): 6 s on 8 vCPUs (AMD EPYC).", "starting structures, relaxed by the learned potential PET-MAD-S 1.6 (81 atoms): 47 s on 4 vCPUs (AMD EPYC).", "r²SCAN+rVV10 relaxations in our DFT code, with searches for lower electronic states, 30 runs (81 to 82 atoms): 110 to 1,781 s each on 16 vCPUs (AMD EPYC, Intel Xeon).", "a search for resting places and paths, by the learned potential PET-MAD-S 1.6 (82 atoms): 1,521 s on 8 vCPUs (Intel Xeon).", "r²SCAN+rVV10 climbing elastic band in our DFT code, with a search for lower electronic states at its top, 13 runs (82 atoms): 1,622 to 6,306 s each on 16 vCPUs (AMD EPYC, Intel Xeon).", "single points in our DFT code, with searches for lower electronic states, by r²SCAN+rVV10, rev-vdW-DF2, RPBE, 6 runs (1 to 82 atoms): 98 to 1,382 s each on 16 vCPUs (AMD EPYC, AMD EPYC 9755, Intel Xeon 6975P-C).", "HSE06+rVV10 single point in our DFT code, started from r²SCAN+rVV10's, with searches for lower electronic states, 3 runs (82 atoms): 65 to 81 s each on one H100.", "single points in our DFT code, with searches for lower electronic states, by r²SCAN+rVV10 (81 atoms): 581 s on 16 vCPUs (Intel Xeon).", "HSE06+rVV10 single point in our DFT code, started from r²SCAN+rVV10's, with searches for lower electronic states, 2 runs (1 to 81 atoms): 18 to 45 s each on one H200.", "r²SCAN+rVV10 relaxation of the solid metal in our DFT code (1 atoms): 16 s on 8 vCPUs (AMD EPYC)."]}